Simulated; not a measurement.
{"formula": "RbTl2ClF2", "space_group": "P2_1/m", "property": "spin–orbit splittings at the band edges", "method": {"name": "r²SCAN with spin–orbit coupling", "program": "dft", "known_error": "In our tests on 11 semiconductors with no atom heavier than tellurium, r²SCAN's split-off energies were typically 5% under the measured ones (in Carrier and Wei, arXiv:cond-mat/0403409), while its gaps are usually too narrow, and its spin splittings have had only one test against measurement (Sakano et al., arXiv:1205.3005)."}, "notes": ["The bands, and so the gap, were made self-consistent with spin–orbit coupling, with no atom moved.", "The crystal has an inversion, which with time reversal keeps every level twofold, so no band's spins are split.", "Coordinates of k are in the reciprocal axes of the conventional cell.", "The remaining notes are on the crystal's structure and ground state.", "Without spin–orbit coupling, the gap in r²SCAN+rVV10 of a halide of Tl or Pb is typically about 10% too narrow.", "With spin–orbit coupling a gap in r²SCAN+rVV10 is usually too narrow, so it needn't be nearer the real one than the gap without."], "values": {"r²SCAN_gap_without_the_coupling_eV": 3.42, "r²SCAN_gap_with_the_coupling_eV": 3.26, "valence_top_at": "zone-boundary point k = (0.5, 0, −0.5)", "conduction_bottom_at": "near k = (0, 0.19, 0.5)", "valence_spin_splitting_meV": 0, "valence_spin_splitting_coefficient_α_eV_Å": 0, "conduction_spin_splitting_meV": 0, "conduction_spin_splitting_coefficient_α_eV_Å": 0}, "structure": {"cell": {"a": 7.13, "b": 6.148, "c": 7.419, "beta": 106.94}, "sites": [["Rb", "2e", 0.1946, 0.25, 0.4556], ["Tl", "2e", 0.0717, 0.25, 0.9486], ["Tl", "2e", 0.5965, 0.25, 0.1467], ["Cl", "2e", 0.6557, 0.25, 0.7329], ["F", "4f", 0.1365, 0.5076, 0.7341]], "relaxed_in": "r²SCAN+rVV10", "starting_structure": "a calculated one from the Alexandria database"}, "ground_state": {"method": "r²SCAN+rVV10", "program": "dft", "energy_above_hull_meV_per_atom": 42, "magnetic_order": "none"}, "notes_on_the_results": {"notes": ["Without the coupling, neither edge is a threefold level that lies clear of the other bands, so no split-off energy is given."]}, "run_times": {"this_property": ["r²SCAN single point, 2 runs (12 atoms): 25 s (36 k-points) and 52 s (120 k-points) on 4 vCPUs (Intel Xeon).", "r²SCAN single point with band energies, 2 runs (12 atoms, 36 k-points): 12 s (bands at 54 k-points) and 13 s (bands at 86 k-points) on 16 vCPUs (Intel Xeon).", "r²SCAN+SOC single point with band energies (12 atoms, 36 k-points, with a search for the band edges over many further k-points): 14 s on 16 vCPUs (Intel Xeon).", "Together these used 16 vCPU-minutes."]}}